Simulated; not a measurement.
{"formula": "Ni3P", "space_group": "I-4", "property": "relaxed structure and formation energy", "method": {"name": "r²SCAN", "program": "dft", "known_error": "On compounds other than oxides and halides in our tests, it missed measured formation enthalpies by 0.06 eV per atom and volumes by 1.6% on average. Its competing phases and elements may have used any of our builds. Put on one zero, their energies agreed within 0.13 meV per atom in nine of ten, but about one magnetic run in fifty ended in another state."}, "notes": ["A learned potential took the relaxation's first steps, and DFT finished it. No distortion of lower symmetry was looked for, except any that an order of spins or orbitals brings, so the crystal may be unstable against one.", "The hull is built from a list of measured and predicted phases of these elements, in the same method. Most of those were relaxed by a learned potential and then loosely by DFT, which in a few left the potential's cell as it was.", "In our tests the cohesive energies of 22 transition metals missed by 0.4 eV per atom on average, and a compound carries its elements' errors in proportion.", "The states at the Fermi level are averaged over about 0.1 eV.", "A label such as Ni1 counts that element's sites, in the structure's order.", "The formation energy is relative to ferromagnetic fcc Ni and black P (measured enthalpies usually start from red P or else from white P, which lies higher)."], "structure": {"cell": {"a": 8.866, "c": 4.328}, "sites": [["Ni", "8g", 0.0327, 0.1344, 0.2264], ["Ni", "8g", 0.0768, 0.6118, 0.0084], ["Ni", "8g", 0.1675, 0.7204, 0.4953], ["P", "8g", 0.0487, 0.2149, 0.7309]], "relaxed_in": "r²SCAN", "before_relaxation": {"source": "a measured one from the Crystallography Open Database", "space_group": "I-4", "cell": {"a": 8.95, "c": 4.385}, "sites": [["Ni", "8g", 0.031, 0.1349, 0.222], ["Ni", "8g", 0.0783, 0.6132, 0.002], ["Ni", "8g", 0.1677, 0.7201, 0.5], ["P", "8g", 0.0458, 0.2131, 0.73]]}}, "values": {"formation_energy_eV_per_atom": -0.438, "energy_above_hull_meV_per_atom": 0, "cohesive_energy_eV_per_atom": 4.77, "band_gap_eV": 0.0, "states_at_fermi_level_per_eV_per_atom": 0.54, "unenhanced_sommerfeld_coefficient_mJ_per_K2_per_mol_of_atoms": 1.26, "density_g_per_cm3": 8.08, "volume_Å3_per_atom": 10.63, "magnetic_order": "none", "dimensions_of_bonding": 3, "is_polar": false, "nearest_neighbours_Å": {"Ni–P": 2.19}, "neighbours": {"Ni1": "4 P (1 at 2.26, 2 at 2.30 and 1 at 2.33 Å) and 7 Ni at 2.45 to 2.63 Å", "Ni2": "2 P at 2.19 and 2.25 Å and 12 Ni at 2.40 to 2.89 Å", "Ni3": "3 P (1 at 2.19, 1 at 2.25 and 1 at 2.31 Å) and 10 Ni at 2.45 to 2.78 Å", "P": "9 Ni at 2.19 to 2.33 Å"}, "lowest_mixture_of_other_formulas": [{"formula": "Ni8P3", "space_group": "R-3c", "share_of_atoms": 0.917, "formation_energy_eV_per_atom": -0.46, "structure_is_from": "the Materials Project"}, {"formula": "Ni", "share_of_atoms": 0.083}], "energy_above_that_mixture_meV_per_atom": -16}, "measured": ["Measured at an unlisted temperature: a = 8.950 Å and c = 4.385 Å (Skála and Drábek, Mineralogical Magazine, 2003; COD 9011823). The relaxed volume is 3.1% smaller. In the measured cell, the relaxed fractional coordinates put every atom within 0.04 Å of its measured place.", "The measured enthalpy of formation is −0.497 ± 0.021 eV per atom, interpolated from the trend with composition, by direct drop calorimetry, taken here to be of the form with space group I-4 (Delsante and Borzone, 2010). Measured enthalpies take phosphorus as white or red, and white lies well above the black form that is calculated.", "Another published value of the enthalpy of formation is −0.54 eV per atom, at 298 K, taken here to be of the form with space group I-4 (quoted by Stevanović et al., Physical Review B, 2012). Measured enthalpies take phosphorus as white or red, and white lies well above the black form that is calculated.", "Measurements find no magnetic order, down to 2 K, by SQUID magnetometry (Zeppenfeld and Jeitschko, Journal of Physics and Chemistry of Solids, 1993).", "A measured enthalpy of formation is usually for about 298 K, and from the elements in their standard states. It includes zero-point motion and the heat that the compound and its elements take up from 0 K, which a calculated formation energy leaves out.", "Measured: Sommerfeld coefficient 1.44 mJ/(K²·mol of atoms) (single crystal).", "Measured: band gap 0 eV (a metal, no gap).", "Measured: density 7.7 g/cm³ (Fe3P type, 298 K).", "Measured: density 7.9 g/cm³ (pycnometry).", "Measured: density 7.66 g/cm³ (X-ray).", "Measured: formation enthalpy -220 kJ/mol.", "Measured: formation enthalpy -220 kJ/mol, or -0.57 eV/atom.", "Measured: formation enthalpy -192 kJ/mol (give or take 0.021, interpolated from the trend with composition, by direct drop calorimetry).", "Measured: volume 10.98 Å³/atom (diffraction)."], "notes_on_the_results": {"notes": ["Through its 4 P, Ni1 shares edges with 7 Ni, and corners with 18 Ni (Ni–P–Ni 71 to 144°). Through its 2 P, Ni2 shares an edge with 1 Ni, and corners with 14 Ni (Ni–P–Ni 71 to 144°). Through its 3 P, Ni3 shares edges with 3 Ni, and corners with 18 Ni (Ni–P–Ni 71 to 142°).", "Another structure of this formula, one built by analogy with a form of Pd₃P, in space group Pnma, lies 20 meV per atom above the crystal.", "The relaxed crystal is itself among the listed phases, one from the Materials Project, and the Materials Project or the COD lists a sample in its space group.", "No lower state came from starting with parallel or opposed spins."]}, "run_times": {"relaxation_and_ground_state": ["r²SCAN single point, 9 runs (16 atoms): from 16 s (192 k-points, light settings) to 3.5 min (648 k-points) on 4 vCPUs, summing to 10 min.", "r²SCAN single point, 2 runs (32 atoms, spin-polarised, light settings): 26 s (90 k-points) and 97 s (96 k-points) on 16 vCPUs.", "r²SCAN single point (32 atoms, 96 k-points, spin-polarised, light settings): 5 s on one H100 GPU.", "r²SCAN relaxation (16 atoms, 320 k-points, 5 steps): 30 s on 16 vCPUs (AMD EPYC).", "r²SCAN single point with band energies (16 atoms, 320 k-points, bands at 193 k-points): 19 s on 16 vCPUs (AMD EPYC).", "Together these used 86 vCPU-minutes and 5 s of an H100."]}}